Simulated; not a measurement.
{"formula": "YMg4S5", "space_group": "I4/mmm", "property": "relaxed structure and formation energy", "method": {"name": "r²SCAN", "program": "dft", "known_error": "On compounds other than oxides and halides in our tests, it missed measured formation enthalpies by 0.06 eV per atom and volumes by 1.6% on average. Its competing phases and elements may have used any of our builds. Put on one zero, their energies agreed within 0.13 meV per atom in nine of ten, but about one magnetic run in fifty ended in another state."}, "notes": ["A learned potential took the relaxation's first steps, and DFT finished it. No distortion of lower symmetry was looked for, except any that an order of spins or orbitals brings, so the crystal may be unstable against one.", "The hull is built from a list of measured and predicted phases of these elements, in the same method. Most of those were relaxed by a learned potential and then loosely by DFT, which in a few left the potential's cell as it was.", "In our tests the cohesive energies of 22 transition metals missed by 0.4 eV per atom on average, and a compound carries its elements' errors in proportion.", "The states at the Fermi level are averaged over about 0.1 eV.", "A label such as Mg1 counts that element's sites, in the structure's order.", "The formation energy is relative to hcp Y (ferromagnetic in r²SCAN, unlike the real metal; the moments lower that metal by about 40 meV per Y atom), hcp Mg and orthorhombic S₈.", "Our list of phases has no other structure of this formula, so none was compared."], "structure": {"cell": {"a": 3.746, "c": 26.529}, "sites": [["Y", "2a", 0, 0, 0], ["Mg", "4e", 0, 0, 0.2018], ["Mg", "4e", 0, 0, 0.3964], ["S", "2b", 0, 0, 0.5], ["S", "4e", 0, 0, 0.1048], ["S", "4e", 0, 0, 0.2989]], "relaxed_in": "r²SCAN", "before_relaxation": {"source": "a calculated one from the Alexandria database", "space_group": "I4/mmm", "cell": {"a": 3.765, "c": 26.748}, "sites": [["Y", "2a", 0, 0, 0], ["Mg", "4e", 0, 0, 0.2017], ["Mg", "4e", 0, 0, 0.3953], ["S", "2b", 0, 0, 0.5], ["S", "4e", 0, 0, 0.1043], ["S", "4e", 0, 0, 0.2986]]}}, "values": {"formation_energy_eV_per_atom": -1.726, "energy_above_hull_meV_per_atom": 70, "cohesive_energy_eV_per_atom": 4.3, "band_gap_eV": 0.0, "states_at_fermi_level_per_eV_per_atom": 0.15, "unenhanced_sommerfeld_coefficient_mJ_per_K2_per_mol_of_atoms": 0.36, "density_g_per_cm3": 3.09, "volume_Å3_per_atom": 18.61, "magnetic_order": "none", "dimensions_of_bonding": 3, "is_polar": false, "nearest_neighbours_Å": {"Mg–S": 2.57, "Y–S": 2.65}, "neighbours": {"Y": "6 S (4 at 2.65 and 2 at 2.78 Å) [YS₆ octahedron]", "Mg1": "6 S (2 at 2.57 and 4 at 2.65 Å) [MgS₆ octahedron]", "Mg2": "6 S (1 at 2.59, 4 at 2.65 and 1 at 2.75 Å) [MgS₆ octahedron]", "S1": "4 Y at 2.65 Å and 2 Mg at 2.75 Å", "S2": "5 Mg (1 at 2.57 and 4 at 2.65 Å) and 1 Y at 2.78 Å", "S3": "6 Mg (1 at 2.57, 1 at 2.59 and 4 at 2.65 Å)"}, "shortest_distances_of_other_pairs_Å": {"Mg–Mg": 3.68, "Y–Y": 3.75, "Y–Mg": 3.82}, "lowest_mixture_of_other_formulas": [{"formula": "MgS", "space_group": "Fm-3m", "share_of_atoms": 0.771, "formation_energy_eV_per_atom": -1.677, "structure_is_from": "the Materials Project"}, {"formula": "Y7S8", "space_group": "Fm-3m", "share_of_atoms": 0.214, "formation_energy_eV_per_atom": -2.345, "structure_is_by_analogy": true}, {"formula": "Mg", "share_of_atoms": 0.014}], "energy_above_that_mixture_meV_per_atom": 70}, "notes_on_the_results": {"notes": ["Through its 6 S, Y shares edges with 4 Y and 8 Mg, and corners with 4 Y (Y–S–Y 180°) and 2 Mg. Through its 6 S, Mg1 shares edges with 12 Mg, and corners with 1 Y and 5 Mg (Mg–S–Mg 179 to 180°). Through its 6 S, Mg2 shares edges with 4 Y and 8 Mg, and corners with 6 Mg (Mg–S–Mg 179 to 180°).", "No lower state came from starting with parallel or opposed spins."]}, "run_times": {"relaxation_and_ground_state": ["The learned potential PET-MAD, first guess at the structure, which DFT may not use (10 atoms): 14 s on 4 vCPUs (AMD EPYC).", "r²SCAN single point, 6 runs (10 atoms): from 5 s (200 k-points, light settings) to 13 s (200 k-points, spin-polarised, light settings) on 4 vCPUs (AMD EPYC), summing to 52 s.", "r²SCAN single point, 3 runs (20 atoms, 100 k-points, spin-polarised, light settings): 7 to 10 s each on 16 vCPUs (AMD EPYC), summing to 26 s.", "r²SCAN relaxation (10 atoms, 200 k-points, 5 steps): 13 s on 4 vCPUs (AMD EPYC).", "r²SCAN single point with band energies (10 atoms, 256 k-points, bands at 151 k-points): 8 s on 16 vCPUs (AMD EPYC).", "Together these used 14 vCPU-minutes."]}}